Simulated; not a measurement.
{"formula": "PtGe2Te2S2", "space_group": "C2/m", "property": "one free layer's structure and bands, and the energy to peel it off the crystal", "method": {"name": "r²SCAN+rVV10, with HSE06 for the gap that is marked so", "program": "dft", "known_error": "In our tests its exfoliation energies lay within the wide scatter of measurements for three crystals and 35% under the one measurement for a fourth, the gaps of 11 monolayers were on average a fifth narrower than tunnelling spectra give on a substrate (which itself narrows them), and the ionisation energies of three dichalcogenides were within 0.15 eV of the usual values on a substrate, so that with the narrow gaps their affinities came out 0.4 to 0.6 eV too large, while wide-gap BN's ionisation energy was 1.5 eV too small. Those tests were all without HSE06."}, "notes": ["Here k is in the reciprocal vectors of the layer's cell.", "The layer's other figures leave out spin–orbit coupling.", "The shortest contact between the crystal's layers is S–S.", "The layer was relaxed with about 14 Å of vacuum between its images, keeping its symmetry, and wasn't tested for distortions or unstable vibrations. Its cell is converged to about 0.3% by its stress, with any steps made between relaxations in fixed cells.", "The space group and the ground state are the bulk crystal's, as are the sizes of the errors in the later notes, though their warnings about the method hold for the layer too.", "The remaining notes are on the crystal's structure and ground state.", "Without spin–orbit coupling, a narrow gap in r²SCAN+rVV10 of a compound of Sb, Te, Hg or Tl can be too wide as well as too narrow."], "caution": "Some of these results are doubtful; see the notes after them.", "structure": {"free_layer": {"layer_group_in_its_standard_setting": "c2/m11", "cell": {"a": 3.682, "b": 6.006, "gamma": 107.85}, "columns": ["element", "x", "y", "height_Å"], "atoms": [["Pt", 0.0, 0.0, 0.0], ["Ge", 0.1702, 0.3405, -1.564], ["Ge", 0.8298, 0.6595, 1.564], ["Te", 0.404, 0.8081, -1.558], ["Te", 0.596, 0.192, 1.558], ["S", 0.6736, 0.3473, -2.987], ["S", 0.3264, 0.6527, 2.987]], "relaxed_in": "r²SCAN+rVV10"}, "bulk_crystal": {"cell": {"a": 11.45, "b": 3.726, "c": 8.765, "beta": 117.66}, "sites": [["Pt", "2a", 0, 0, 0], ["Ge", "4i", 0.2424, 0, 0.1969], ["Te", "4i", 0.4772, 0, 0.1997], ["S", "4i", 0.1907, 0, 0.6221]], "relaxed_in": "r²SCAN+rVV10", "starting_structure": "a calculated one from the Alexandria database"}}, "values": {"exfoliation_energy_meV_per_Å2": 22.0, "exfoliation_energy_meV_per_atom": 67, "layer_band_gap_eV": 1.19, "layer_gap_is_direct": false, "layer_least_direct_gap_eV": 1.3, "layer_valence_top_at": "k = (0, 0.5)", "layer_conduction_bottom_at": "Γ", "layer_band_gap_hse06_eV": 1.51, "layer_band_gap_with_spin_orbit_eV": 0.99, "layer_ionisation_energy_eV": 6.08, "layer_electron_affinity_eV": 4.9, "layer_magnetic_order": "none", "layer_thickness_between_outermost_nuclei_Å": 5.97, "layer_strain_when_freed_percent": {"least": -1.2, "greatest": -0.1}, "layer_spacing_in_the_crystal_Å": 7.76, "shortest_contact_between_layers_Å": 3.55}, "ground_state": {"method": "r²SCAN+rVV10", "program": "dft", "energy_above_hull_meV_per_atom": 98, "magnetic_order": "none"}, "notes_on_the_results": {"notes": ["Where the edges lie is less sure than the gap, since other valleys may come close.", "In HSE06, by the DFT code, at the same positions and without spin–orbit coupling, the layer's gap is 1.51 eV, indirect by 0.11 eV. The crystal's gap in HSE06 is 0.50 eV.", "In the DFT code's r²SCAN+rVV10, the layer's gap is 0.99 eV with spin–orbit coupling and 1.19 eV without."]}, "run_times": {"this_property": ["r²SCAN+rVV10 single point, 6 runs (7 atoms): from 10 s (36 k-points, cell with vacuum) to 20 s (225 k-points) on 4 vCPUs (AMD EPYC), summing to 91 s.", "r²SCAN+rVV10 single point, 3 runs (7 atoms, 225 k-points): 8 to 11 s each on 16 vCPUs (AMD EPYC), summing to 28 s.", "r²SCAN+rVV10 relaxation in a fixed cell, 5 runs (7 atoms, 45 k-points, cell with vacuum): from 8 s (5 steps) to 11 s (4 steps) on 16 vCPUs (AMD EPYC), summing to 49 s.", "r²SCAN+rVV10 single point with band energies, 2 runs (7 atoms, bands at 54 k-points, cell with vacuum): 8 s (36 k-points) and 8 s (24 k-points) on 16 vCPUs (AMD EPYC).", "r²SCAN+rVV10 single point with band energies, 6 runs (7 atoms, cell with vacuum): from 10 s (24 k-points, bands at 17 k-points) to 18 s (36 k-points, bands at 20 k-points) on 4 vCPUs (AMD EPYC), summing to 86 s.", "HSE06 single point with band energies (7 atoms, 54 k-points, bands at 9 k-points): 25 s on 32 vCPUs (AMD EPYC).", "HSE06 single point with band energies, 2 runs (7 atoms, 108 k-points): 22 s (bands at 6 k-points) and 22 s (bands at 5 k-points) on 16 vCPUs (AMD EPYC).", "HSE06 single point (7 atoms, 108 k-points): 13 s on 16 vCPUs (AMD EPYC).", "r²SCAN+rVV10+SOC single point with band energies, 2 runs (7 atoms, 20 k-points, cell with vacuum): 8 s (bands at 11 k-points) and 11 s (with a search for the band edges over many further k-points) on 16 vCPUs (AMD EPYC).", "Together these used 70 vCPU-minutes."]}}